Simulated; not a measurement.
{"formula": "Hf6MnGe2", "space_group": "P-62m", "property": "relaxed structure and formation energy", "method": {"name": "r²SCAN", "program": "dft", "known_error": "On magnetic metals in our tests, it missed measured formation enthalpies by 0.08 eV per atom and volumes by 2% on average. Its competing phases and elements may have used any of our builds. Put on one zero, their energies agreed within 0.13 meV per atom in nine of ten, but about one magnetic run in fifty ended in another state."}, "notes": ["A learned potential took the relaxation's first steps, and DFT finished it. No distortion of lower symmetry was looked for, except any that an order of spins or orbitals brings, so the crystal may be unstable against one.", "The values with spin–orbit coupling rest on a further run, with no atom moved and the spins started along c. All the others leave it out.", "The hull is built from a list of measured and predicted phases of these elements, in the same method. Most of those were relaxed by a learned potential and then loosely by DFT, which in a few left the potential's cell as it was.", "In our tests the cohesive energies of 22 transition metals missed by 0.4 eV per atom on average, and a compound carries its elements' errors in proportion.", "The states at the Fermi level are averaged over about 0.1 eV.", "A label such as Hf1 counts that element's sites, in the structure's order.", "The formation energy is relative to hcp Hf, antiferromagnetic δ-Mn (lower in r²SCAN than its usual form) and diamond Ge.", "Our list of phases has no other structure of this formula, so none was compared.", "r²SCAN can give a metal moments that are too large, or that the real one lacks, and can choose the wrong order."], "values": {"formation_energy_eV_per_atom": -0.448, "energy_above_hull_meV_per_atom": 63, "cohesive_energy_eV_per_atom": 5.91, "band_gap_eV": 0.0, "states_at_fermi_level_per_eV_per_atom": 0.53, "unenhanced_sommerfeld_coefficient_mJ_per_K2_per_mol_of_atoms": 1.25, "density_g_per_cm3": 12.13, "volume_Å3_per_atom": 19.34, "magnetic_order": "ferromagnetic", "kind_of_order_is_decided_in_this_method": true, "net_moment_μB_per_formula_unit": 2.58, "formation_energy_with_spin_orbit_eV_per_atom": -0.451, "band_gap_with_spin_orbit_eV": 0.0, "states_at_fermi_level_with_spin_orbit_per_eV_per_atom": 0.56, "dimensions_of_bonding": 3, "is_polar": false, "nearest_neighbours_Å": {"Hf–Mn": 2.6, "Hf–Ge": 2.82}, "neighbours": {"Hf1": "4 Ge at 2.90 Å, 1 Mn at 2.99 Å and 8 Hf (2 at 3.15, 4 at 3.20 and 2 at 3.69 Å)", "Hf2": "2 Mn at 2.60 Å, 2 Ge at 2.82 Å and 10 Hf (8 at 3.15 to 3.20 and 2 at 3.69 Å)", "Mn": "9 Hf (6 at 2.60 and 3 at 2.99 Å)", "Ge": "9 Hf (3 at 2.82 and 6 at 2.90 Å)"}, "shortest_distances_of_other_pairs_Å": {"Mn–Mn": 3.69, "Ge–Ge": 3.69}, "lowest_mixture_of_other_formulas": [{"formula": "Hf2Ge", "space_group": "I4/mcm", "share_of_atoms": 0.667, "formation_energy_eV_per_atom": -0.718, "structure_is_from": "the Materials Project"}, {"formula": "HfMn2", "space_group": "P6_3/mmc", "share_of_atoms": 0.167, "formation_energy_eV_per_atom": -0.192, "structure_is_from": "the Materials Project"}, {"formula": "Hf", "share_of_atoms": 0.167}], "energy_above_that_mixture_meV_per_atom": 63}, "structure": {"cell": {"a": 7.382, "c": 3.688}, "sites": [["Hf", "3f", 0.4056, 0, 0], ["Hf", "3g", 0.7508, 0, 0.5], ["Mn", "1a", 0, 0, 0], ["Ge", "2d", "1/3", "2/3", 0.5]], "relaxed_in": "r²SCAN", "before_relaxation": {"source": "a calculated one from the Alexandria database", "space_group": "P-62m", "cell": {"a": 7.531, "c": 3.506}, "sites": [["Hf", "3f", 0.4029, 0, 0], ["Hf", "3g", 0.7506, 0, 0.5], ["Mn", "1a", 0, 0, 0], ["Ge", "2d", "1/3", "2/3", 0.5]]}}, "run_times": {"relaxation_and_ground_state": ["The learned potential PET-OMat, first guess at the structure, which DFT may not use (9 atoms): 9 s on 4 vCPUs (AMD EPYC).", "r²SCAN single point, 12 runs (9 atoms): from 17 s (63 k-points, spin-polarised) to 88 s (672 k-points, spin-polarised) on 4 vCPUs, summing to 8.7 min.", "r²SCAN single point, 11 runs (spin-polarised): from 16 s (18 atoms, 5×5×5 k-mesh, light settings) to 4.9 min (36 atoms, 168 k-points) on 16 vCPUs, summing to 17 min.", "r²SCAN relaxation, 2 runs (spin-polarised): 25 s (9 atoms, 250 k-points, 6 steps) and 78 s (18 atoms, 264 k-points, 4 steps) on 16 vCPUs (AMD EPYC).", "r²SCAN single point with band energies (9 atoms, 672 k-points, bands at 132 k-points, spin-polarised): 41 s on 16 vCPUs (AMD EPYC).", "r²SCAN single point with density of states (9 atoms, 128 k-points, 1,024-point k-mesh for the density of states, spin-polarised): 21 s on 16 vCPUs (AMD EPYC).", "r²SCAN+SOC single point with density of states (9 atoms, 128 k-points, 1,024-point k-mesh for the density of states): 42 s on 16 vCPUs (AMD EPYC).", "Together these used 6.2 vCPU-hours."]}}